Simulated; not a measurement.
{"formula": "RbTiO(PO4)", "space_group": "Pna2_1", "property": "Bader charges", "method": {"name": "r²SCAN, with Bader's analysis of the density", "program": "our DFT code", "known_error": "In our tests on over 100 crystals, our DFT code's and VASP's mean charges of an element differed by 0.01 e in the median, and by about 0.3 e at most, in perchlorates, where our DFT code's match a calculation with all the electrons."}, "notes": ["Sites are numbered by element in the order of the structure's list, and are given only where an element's atoms differ by 0.05 e or more.", "A Bader charge is not an oxidation state: in a salt it's usually smaller, and in an alloy it also counts how the atoms share the space.", "Our own script averages the atoms' charges, and gives any maximum of the density on a bond between two like atoms of a non-metal or metalloid to those atoms.", "The remaining notes are on the crystal's structure and ground state.", "In a wide-gap oxide of Ti, V, Nb, Ta, Mo or W, the gap in r²SCAN is typically 0 to 15% below the measured edge of absorption, by our tests."], "structure": {"cell": {"a": 12.981, "b": 6.525, "c": 10.551}, "sites": [["Rb", "4a", 0.1064, 0.1912, 0], ["Rb", "4a", 0.1165, 0.7828, 0.2487], ["Ti", "4a", 0.1287, 0.4986, 0.5675], ["Ti", "4a", 0.2466, 0.7622, 0.817], ["P", "4a", 0.0004, 0.3351, 0.3123], ["P", "4a", 0.1799, 0.0029, 0.5602], ["O", "4a", 0.0138, 0.4804, 0.4244], ["O", "4a", 0.0139, 0.5388, 0.6894], ["O", "4a", 0.095, 0.8035, 0.8337], ["O", "4a", 0.0978, 0.203, 0.292], ["O", "4a", 0.1133, 0.1922, 0.5887], ["O", "4a", 0.1141, 0.8136, 0.5301], ["O", "4a", 0.2208, 0.4589, 0.4306], ["O", "4a", 0.2227, 0.5511, 0.6837], ["O", "4a", 0.249, 0.4596, 0.1742], ["O", "4a", 0.2488, 0.5438, 0.9449]], "relaxed_in": "r²SCAN", "starting_structure": "a measured one from the Crystallography Open Database"}, "values": {"mean_charges_e": {"Rb": 0.89, "Ti": 2.39, "P": 3.88, "O": -1.43}, "charges_of_unlike_sites_e": {"O1": -1.54, "O2": -1.5, "O3": -1.49, "O4": -1.52, "O5": -1.5, "O6": -1.53, "O7": -1.13, "O8": -1.13, "O9": -1.5, "O10": -1.49}, "mean_basin_volumes_Å3": {"Rb": 25.3, "Ti": 7.0, "P": 2.8, "O": 15.2}}, "ground_state": {"method": "r²SCAN", "program": "our DFT code", "energy_above_hull_meV_per_atom": 0, "magnetic_order": "none"}, "run_times": {"this_property": ["Our DFT code, r²SCAN single point with Bader charges (64 atoms, 54 k-points): 2.1 min on 16 vCPUs (Intel Xeon)."]}}